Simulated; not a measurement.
{"conductor": "Cu (fcc)", "boundary": "Σ27 (115)[1-10] symmetric tilt boundary", "disorientation_deg": 31.6, "guest": "Ti", "series": ["The resistance that guests add to the Σ27 (115)[1-10] symmetric tilt boundary of Cu (fcc)", "The resistance that Ti adds to conductors' grain boundaries"], "method": "Landauer transmission at zero bias between two semi-infinite perfect crystals, from plane-wave PAW DFT in our DFT code, in r²SCAN, PBEsol and LAK (the meta-GGA of Lebeda, Aschebrock and Kümmel), all on one structure. The junction's potential comes from a slab of 162 atoms, with about 15 Å or more of each crystal, k-points that span 38 Å or more, a Gaussian smearing of 0.1 eV and no search for lower electronic states. Each crystal's potential comes from a bulk run of its own. The plane waves fade out smoothly around 450 eV in r²SCAN, 360 eV in PBEsol and 570 eV in LAK. The conductance per area, G, is averaged over the electrons' energies at 300 K, with the atoms at rest, and is summed over 575 inequivalent k-points in r²SCAN, which the program refined. With G₁ and G₂ the perfect crystals' ballistic conductances, the specific resistance is 1/G − (1/G₁ + 1/G₂)/2, a formula that takes the arriving electrons' directions to be randomised. 1 fΩ m² is 10⁻¹⁵ Ω m². Those sizes and methods are of the cell with 3.01 guests per nm². The clean boundary has the same cutoffs, in its own repeat.", "structure_found_by": "The clean boundary is flat, ordered and at 0 K. 4,129 trials on interatomic potentials, ranked by the learned potential PET-MAD, proposed its forms. r²SCAN relaxed the best in a periodic bicrystal, whose boundaries are about 12 Å apart, and this is the lowest that ended soundly, or the simplest that ties with it. It was then set between two perfect crystals at r²SCAN's lattice, which were held at the offset of that bicrystal's grains, and r²SCAN relaxed the 26 Å between them again, in a slab with about 7 Å or more of each. At 1.0 guests per nm², a learned potential proposed the guest's sites, r²SCAN relaxed 7 of them, and the lowest sound one was taken. Each denser cell starts from that site in a smaller repeat, with no new search, so it needn't be the lowest form at its coverage, and whether it would form wasn't calculated. Every cell was relaxed as a bicrystal with guests at one of its two boundaries, whose grains could part and slide, and then between perfect crystals as the clean one was. The guests are an ordered array, and not a random one. The dilute guest had no moment over 0.1 μB, so no cell has spin.", "tests": "On 15 ordered grain boundaries in 11 conductors, 25 Å of each crystal in the slab changed the resistance by at most 0.5%. Relaxing a region about 10 Å thicker around each of those boundaries changed its resistance by at most 2%. As a second code, SIESTA with TBtrans repeated 200 of our smaller ordered boundaries in PBEsol, on the same structures and by the same formula. Of those, 95 had a guest, and 183 were drawn at random. It gave no result on 2 more. Our DFT code's whole resistance differed from SIESTA's by a median 1.3%, and by at most 20%. In seven null tests, in which the guest was the host's own atom in a shaken supercell, the resistance came within 1.5% of the clean boundary's, and our margin for a real change is twice that. Without the refined run, what the guests add in the main method moved by a median 0.2% of the clean boundary's resistance, and by at most 3%, in 51 cells of 19 cases. A null test at copper's coherent twin was then 3.6% off, so without that run the margin is 7% at a boundary that reflects under a tenth.", "lab_check": "We found no usable measurement of what a known amount of an impurity adds to a boundary's resistance. On elemental metals' clean boundaries this method missed its lab check, as in earlier studies, since real polycrystals resisted up to several times as much.", "doubts": ["Some of these results are doubtful; see the notes after them."], "the_dilute_site": {"about": "In r²SCAN, PBEsol and RPBE, on r²SCAN's structures, scaled to each method's lattice, at a fixed length and at 0 K. A negative energy favours the boundary over the guest's lowest site in the bulk. In 20 tests, twice the area moved such an energy by about 0.04 eV on average (3 to 6% of the mean size), and by 0.2 eV at most. The lab check above isn't of these energies.", "sort": "in place of Cu", "distance_from_the_boundary's_plane_A": 2.96, "segregation_energy_eV": {"r²SCAN": -0.41, "PBEsol": -0.4, "RPBE": -0.31}}, "by_coverage": [{"guests_per_nm2": 1.0, "guests'_spacing_along_their_rows_and_between_those_A": [7.6, 13.2], "doubts": ["Some of these results are doubtful; see the notes after them."], "results": {"r²SCAN": {"specific_resistance_fOhm_m2": 0.277, "conductance_per_fOhm_m2": 0.86, "perfect_crystal's_ballistic_conductance_per_fOhm_m2": 1.13, "percent_of_channels_reflected": 23.8, "program's_estimate_of_the_k_sum's_error_in_the_conductance_percent": 0.6}, "PBEsol": {"specific_resistance_fOhm_m2": 0.278, "conductance_per_fOhm_m2": 0.8613, "perfect_crystal's_ballistic_conductance_per_fOhm_m2": 1.13, "percent_of_channels_reflected": 23.9, "program's_estimate_of_the_k_sum's_error_in_the_conductance_percent": 0.5}, "LAK": {"specific_resistance_fOhm_m2": 0.282, "conductance_per_fOhm_m2": 0.8543, "perfect_crystal's_ballistic_conductance_per_fOhm_m2": 1.13, "percent_of_channels_reflected": 24.1, "program's_estimate_of_the_k_sum's_error_in_the_conductance_percent": 0.7}}, "clean_boundary's_specific_resistance_fOhm_m2": {"r²SCAN": 0.121, "PBEsol": 0.122, "LAK": 0.124}, "added_resistance_fOhm_m2": {"r²SCAN": 0.156, "PBEsol": 0.156, "LAK": 0.158}, "added_as_percent_of_the_clean": {"r²SCAN": 128, "PBEsol": 129, "LAK": 127}, "agreement": "All 3 methods with a value have it raise the resistance, by 127% to 129%.", "in_r²SCAN": {"guest's_neighbours_within_1.25_times_its_shortest_bonds_A": {"Cu": [2.55, 2.55, 2.61, 2.62, 2.67, 2.67, 2.67, 2.67, 2.72, 2.72, 2.73, 2.73, 3.02]}, "widening_over_the_clean_boundary_A": 0.03, "grains'_slide_from_the_start_A": 0.02, "largest_change_in_a_distance_under_3.5_A_from_the_start_A": 0.04, "guest's_Bader_charge_e": 1.41}, "notes_on_the_results": {"doubts": ["In r²SCAN and PBEsol and LAK this cell or the clean one lacks the second, refined self-consistent run, so their difference is less sure.", "An atom moved by 0.3 Å in the last relaxation, so this form differs from the bicrystal's."]}}, {"guests_per_nm2": 3.01, "guests'_spacing_along_their_rows_and_between_those_A": [2.5, 13.1], "doubts": ["Some of these results are doubtful; see the notes after them."], "results": {"r²SCAN": {"specific_resistance_fOhm_m2": 0.372, "conductance_per_fOhm_m2": 0.7949, "perfect_crystal's_ballistic_conductance_per_fOhm_m2": 1.13, "percent_of_channels_reflected": 29.6, "program's_estimate_of_the_k_sum's_error_in_the_conductance_percent": 0.6}, "PBEsol": {"specific_resistance_fOhm_m2": 0.378, "conductance_per_fOhm_m2": 0.7926, "perfect_crystal's_ballistic_conductance_per_fOhm_m2": 1.13, "percent_of_channels_reflected": 30.0, "program's_estimate_of_the_k_sum's_error_in_the_conductance_percent": 0.6}, "LAK": {"specific_resistance_fOhm_m2": 0.377, "conductance_per_fOhm_m2": 0.7905, "perfect_crystal's_ballistic_conductance_per_fOhm_m2": 1.13, "percent_of_channels_reflected": 29.8, "program's_estimate_of_the_k_sum's_error_in_the_conductance_percent": 0.5}}, "clean_boundary's_specific_resistance_fOhm_m2": {"r²SCAN": 0.121, "PBEsol": 0.122, "LAK": 0.124}, "added_resistance_fOhm_m2": {"r²SCAN": 0.251, "PBEsol": 0.257, "LAK": 0.253}, "added_as_percent_of_the_clean": {"r²SCAN": 207, "PBEsol": 211, "LAK": 203}, "agreement": "All 3 methods with a value have it raise the resistance, by 203% to 211%.", "in_r²SCAN": {"guest's_neighbours_within_1.25_times_its_shortest_bonds_A": {"Ti": [2.53, 2.53], "Cu": [2.62, 2.62, 2.75, 2.75, 2.76, 2.76, 2.78, 2.78, 2.8, 2.8, 2.89]}, "widening_over_the_clean_boundary_A": 0.1, "grains'_slide_from_the_start_A": 0.07, "largest_change_in_a_distance_under_3.5_A_from_the_start_A": 0.21, "guest's_Bader_charge_e": 1.11}, "notes_on_the_results": {"doubts": ["In r²SCAN and PBEsol and LAK this cell or the clean one lacks the second, refined self-consistent run, so their difference is less sure."]}}], "the_boundary": {"about": "In r²SCAN, for the clean boundary in the periodic bicrystal. A bond joins atoms within 3.05 Å. An atom is disturbed if its neighbours lie, as a root mean square, over a tenth of the shortest bond from their places in either grain. The grains are distorted even in their middles, so the bicrystal's two boundaries interact. ", "lattice_constants_A": [3.576, 3.576, 3.576], "energy_J_m2": 0.767, "excess_volume_A3_per_A2": 0.1, "repeat's_area_A2": 33.2, "the_boundary's_plane_is": "a glide plane", "disturbed_atoms_per_nm2": 72.3, "net_bonds_missing_per_nm2": 6.0, "shortest_distances_A": {"bicrystal": {"Cu–Cu": 2.41}, "bulk": {"Cu–Cu": 2.53}}}, "structure_at_3.01_guests_per_nm2": {"guest's_place_among_the_atoms_between_counted_from_0": 28, "repeat_in_the_plane_A": [[2.5284, 0.0, 0.0], [0.0, 13.1378, 0.0]], "lower_crystal": {"fills_the_heights_below_A": -0.297, "vectors_A": [[-2.5284, 0.0, 0.0], [1.2642, -6.5689, 0.0], [0.0, 2.4329, 0.6881]], "atoms_A": [["Cu", -0.001, 3.268, 6.24]]}, "atoms_between_A": [["Cu", -0.001, 7.651, 0.048], ["Cu", 1.263, 1.068, 0.036], ["Cu", -0.001, 10.083, 0.745], ["Cu", 1.263, 3.496, 0.717], ["Cu", -0.001, 12.508, 1.432], ["Cu", 1.263, 5.938, 1.409], ["Cu", -0.001, 1.784, 2.095], ["Cu", 1.263, 8.384, 2.12], ["Cu", -0.001, 4.206, 2.756], ["Cu", 1.263, 10.82, 2.82], ["Cu", -0.001, 6.662, 3.454], ["Cu", 1.263, 0.096, 3.514], ["Cu", -0.001, 9.13, 4.189], ["Cu", 1.263, 2.489, 4.16], ["Cu", -0.001, 11.564, 4.91], ["Cu", 1.263, 4.92, 4.775], ["Cu", -0.001, 0.8, 5.622], ["Cu", 1.263, 7.4, 5.48], ["Cu", -0.001, 3.203, 6.199], ["Cu", 1.263, 9.897, 6.263], ["Cu", -0.001, 5.648, 6.765], ["Cu", 1.263, 12.269, 7.087], ["Cu", -0.001, 8.157, 7.482], ["Cu", 1.263, 1.52, 7.728], ["Cu", 1.263, 3.972, 8.203], ["Cu", -0.001, 10.53, 8.433], ["Cu", 1.263, 6.442, 8.711], ["Cu", 1.263, 8.677, 9.592], ["Ti", -0.001, 12.927, 9.498], ["Cu", -0.001, 2.401, 9.754], ["Cu", -0.001, 4.934, 10.132], ["Cu", 1.263, 10.807, 10.7], ["Cu", 1.263, 6.793, 11.176], ["Cu", 1.263, 1.128, 11.554], ["Cu", -0.001, 8.795, 11.791], ["Cu", 1.263, 3.556, 11.641], ["Cu", -0.001, 12.204, 12.298], ["Cu", -0.001, 5.4, 12.763], ["Cu", 1.263, 10.179, 13.318], ["Cu", -0.001, 2.691, 13.519], ["Cu", 1.263, 7.432, 13.701], ["Cu", 1.263, 0.527, 13.929], ["Cu", 1.263, 4.681, 14.716], ["Cu", -0.001, 11.643, 14.813], ["Cu", -0.001, 9.054, 15.232], ["Cu", -0.001, 6.573, 15.835], ["Cu", 1.263, 2.358, 15.607], ["Cu", 1.263, 13.151, 16.311], ["Cu", 1.263, 10.674, 16.766], ["Cu", -0.001, 4.147, 16.809], ["Cu", 1.263, 8.246, 17.316], ["Cu", -0.001, 1.699, 17.632], ["Cu", 1.263, 5.878, 18.044], ["Cu", -0.001, 12.335, 18.259], ["Cu", -0.001, 9.908, 18.814], ["Cu", 1.263, 3.431, 18.874], ["Cu", -0.001, 7.527, 19.459], ["Cu", 1.263, 0.92, 19.612], ["Cu", -0.001, 5.126, 20.169], ["Cu", 1.263, 11.597, 20.268], ["Cu", -0.001, 2.653, 20.912], ["Cu", 1.263, 9.188, 20.898], ["Cu", -0.001, 0.181, 21.63], ["Cu", 1.263, 6.784, 21.563], ["Cu", -0.001, 10.879, 22.308], ["Cu", 1.263, 4.355, 22.25], ["Cu", -0.001, 8.455, 22.969], ["Cu", 1.263, 1.902, 22.966], ["Cu", -0.001, 6.032, 23.64], ["Cu", 1.263, 12.591, 23.669], ["Cu", -0.001, 3.599, 24.324], ["Cu", 1.263, 10.148, 24.35], ["Cu", -0.001, 1.159, 25.028], ["Cu", 1.263, 7.717, 25.031]], "upper_crystal": {"fills_the_heights_above_A": 25.367, "vectors_A": [[2.5284, 0.0, 0.0], [-1.2642, 6.5689, 0.0], [0.0, -2.4329, 0.6881]], "atoms_A": [["Cu", -0.001, 9.906, 18.83]]}}, "notes_on_the_results": {"doubts": ["The bicrystal in which it was searched was distorted even in its grains' middles, so thicker grains may have another form."]}, "run_times": ["r²SCAN relaxation between two leads, in our DFT code (114 atoms): 21 s on one H200.", "r²SCAN relaxation of a bicrystal and its third vector, in our DFT code, 2 runs (216 atoms): 16 to 28 s each on one H100.", "r²SCAN relaxation between two leads, in our DFT code, in which at least one calculation stopped for want of memory: 797 s on 32 vCPUs (AMD EPYC 9755).", "r²SCAN relaxation between two leads, in our DFT code, 2 runs (114 to 342 atoms): 265 to 4,309 s each on 32 vCPUs (AMD EPYC, Intel Xeon).", "r²SCAN transmission in our DFT code, 3 runs (162 to 486 atoms): 106 to 813 s each on one H100.", "PBEsol transmission in our DFT code, 2 runs (162 to 486 atoms): 123 to 720 s each on one H100.", "LAK transmission in our DFT code, 3 runs (162 to 486 atoms): 130 to 667 s each on one H100.", "r²SCAN relaxation of a bicrystal and its third vector, in our DFT code, 2 runs (72 atoms): 69 to 145 s each on 16 vCPUs (AMD EPYC 9755, Intel Xeon 6975P-C).", "PBEsol transmission in our DFT code (162 atoms): 1,863 s on 32 vCPUs (AMD EPYC 9755)."]}